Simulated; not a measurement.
{"material": "amorphous Al₇₇P₁₅La₈ oxide", "family": "silicate glasses and oxynitrides", "design": {"base": "Al", "second": "P", "second_percent": 15, "third": "La", "third_percent": 8, "fourth": null, "fourth_percent": 0, "nitrogen": 0}, "nominal_atomic_percent": {"Al": 29.06, "La": 3.02, "O": 62.26, "P": 5.66}, "method": "The learned potential PET-MAD-S 1.6 cooled 6 melts of about 101 atoms (starting temperature 3100 to 3700 K) at 69 to 82 K/ps, with its pressure corrected to DFT's, to 45% of their starting temperature, and then to 300 K in a few ps. r²SCAN+rVV10 then relaxed each glass's atoms and volume at 0 K. Springs kept the hot anions from pairing. So fast a quench leaves more disorder than a real glass has, and the composition may really crystallise or unmix. VASP then calculated the cells in r²SCAN+rVV10 at one k-point, without spin. A cell counts as relaxed if no force is over 0.15 eV/Å. A learned potential proposes how the ions follow a strain or a field, and directions in which it slides are pinned. That can leave one cell's modulus a fifth too high. The moduli are Voigt's averages, an upper bound. Neighbours are counted within 1.32 times the cation's usual distance to its three nearest anions, and their means are over the cations. The mean bond length averages each kind of bond's median. The formation energy is from the elements' crystals and molecules, whose runs had their own cutoff and k-meshes, with no correction. ε∞ and the Born charges are plain r²SCAN's. The spectrum is VASP's r²SCAN+U, with a U of 3 eV on La's 4f shell, in Dudarev's form. It is of independent electrons on a 2×2×2 mesh, with the empty bands raised by HSE06's shift from r²SCAN+U's levels. Tauc's line is fitted where α is 30,000 to 200,000 per cm, and no gap is given where it ends well below the cells' lowest transitions. The index is at 633 nm, from ε∞ in a finite field, with that spectrum's dispersion.", "check_against_measurements": {"summary": "Against measurements on dense films and bulk glasses of oxides and oxynitrides, this method's mean error, and its root-mean-square error in a change, were: density 1% low and 5% (45 cases); Young's modulus 18% low and 21% (29 cases); index 1% high and 3% (34 cases); dielectric constant κ 3% low and 37% (76 cases); Tauc gap 13% low and 23% (31 cases, and 1 with no value). Over amorphous materials of all sorts, they were 1% high and 2% for 50 bond lengths, and 1% high and 13% for 53 coordination numbers. No formation energy or thermal conductivity was compared. Those cases had no U on La, so the Tauc gap and the index with it haven't been compared with measurements.", "properties": {"density": {"bar": "met", "least_change_taken_as_resolved": "12%"}, "Young's modulus": {"bar": "missed, with an error in a change of 21% (23% among films), against a bar of 11% and 64% for predicting no change", "least_change_taken_as_resolved": "26%"}, "refractive index": {"bar": "missed, with an error in a change of 4.1% among films, against a bar of 3.5% and 19% for predicting no change", "least_change_taken_as_resolved": "7%"}, "dielectric constant κ": {"bar": "missed, with an error in a change of 37% (45% among films), against a bar of 15% and 90% for predicting no change", "least_change_taken_as_resolved": "57%"}, "Tauc gap": {"bar": "missed, with an error in a change of 23%, against a bar of 9% and 39% for predicting no change", "least_change_taken_as_resolved": "26%"}, "mean bond length": {"bar": "missed, with an error in a change of 2.7% among films, against a bar of 2% and 22% for predicting no change", "least_change_taken_as_resolved": "4%"}, "mean coordination number": {"bar": "missed, with an error in a change of 13% (15% among films), against a bar of 10% and 69% for predicting no change", "least_change_taken_as_resolved": "17%"}}}, "density_g_per_cm3": {"mean": 3.367, "standard_error": 0.031, "cells": 6}, "youngs_modulus_gpa": {"mean": 119.472, "standard_error": 7.445, "cells": 6}, "refractive_index": {"mean": 1.667, "standard_error": 0.007, "cells": 4}, "static_dielectric_constant": {"mean": 9.071, "standard_error": 0.433, "cells": 4}, "tauc_gap_ev": {"mean": 6.116, "standard_error": 0.091, "cells": 4}, "mean_coordination": {"mean": 4.675, "standard_error": 0.024, "cells": 6}, "mean_bond_length_angstrom": {"mean": 1.857, "standard_error": 0.003, "cells": 6}, "formation_energy_ev_per_atom": {"mean": -3.137, "standard_error": 0.008, "cells": 6}, "reuss_lower_bound_on_youngs_modulus_gpa": 110.848, "neighbours": {"Al": {"O": {"number": 4.557, "median_distance_angstrom": 1.805}}, "La": {"O": {"number": 7.111, "median_distance_angstrom": 2.532}}, "O": {"Al": {"number": 2.133, "median_distance_angstrom": 1.805}, "La": {"number": 0.34, "median_distance_angstrom": 2.532}, "P": {"number": 0.362, "median_distance_angstrom": 1.53}}, "P": {"O": {"number": 4.0, "median_distance_angstrom": 1.53}}}, "spectrum": {"note": "Near and below the gap it includes the defect states that so fast a quench leaves.", "photon_energy_ev": [5.1, 5.6, 6.1, 6.6, 7.1, 7.6, 8.1, 8.6, 9.1], "epsilon_2": [0.0, 0.003, 0.034, 0.118, 0.273, 0.507, 0.908, 1.244, 1.507]}, "notes_on_the_results": {"remarks": ["HSE06's highest filled and lowest empty levels at Γ, which may be a defect's, lie 5.35, 5.60, 5.71, 5.62 eV apart in the cells. It puts the six levels on each side of the gap 1.20 eV further apart, on average, than r²SCAN+U does.", "Tauc's line is fitted to the cells' mean r²SCAN+U spectrum of independent electrons, raised by that much, where α is 30,000 to 200,000 cm⁻¹. α first reaches 10,000 cm⁻¹ at 6.35 eV and 100,000 cm⁻¹ at 7.65 eV.", "The cells' own indices are 1.647, 1.671, 1.682, 1.670, and those cells' mean density is 3.342 g/cm³."]}, "run_times": ["melt and quench on the learned potential PET-MAD-S 1.6 (with VASP's single points, to correct its pressure), 6 runs (100 to 101 atoms): 6,275 to 7,086 s each on 4 vCPUs (AMD EPYC).", "r²SCAN+rVV10 relaxation in VASP, 6 runs (100 to 101 atoms): 210 to 401 s each on 16 vCPUs (AMD EPYC, Intel Xeon).", "r²SCAN response to a field in VASP, 4 runs (100 to 101 atoms): 543 to 1,427 s each on 16 vCPUs (AMD EPYC, Intel Xeon).", "r²SCAN+rVV10 force constants in VASP, 4 runs (100 to 101 atoms): 455 to 815 s each on 16 vCPUs (AMD EPYC).", "r²SCAN+rVV10 elastic constants in VASP, 6 runs (100 to 101 atoms): 555 to 1,708 s each on 16 vCPUs (AMD EPYC).", "HSE06 levels in VASP, 4 runs (100 to 101 atoms): 138 to 221 s each on 16 vCPUs (AMD EPYC, Intel Xeon).", "r²SCAN+U levels in VASP, 4 runs (100 to 101 atoms): 104 to 139 s each on 4 vCPUs (AMD EPYC, Intel Xeon).", "r²SCAN+U optical spectrum in VASP, 4 runs (100 to 101 atoms): 528 to 714 s each on 16 vCPUs (AMD EPYC, Intel Xeon)."]}